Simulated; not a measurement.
{"formula": "Co2PtSi2", "space_group": "P4/mbm", "property": "orbital make-up of the electronic states", "method": {"name": "r²SCAN, with Löwdin's projections of the states", "program": "our DFT code", "known_error": "In our tests on 61 crystals, our DFT code and VASP agreed within 0.05 eV on a centre and 1 point on a share nine times in ten, but another choice of orbitals often changes a share by 10 to 60% of itself, and typically moves a centre by 0.1 eV, or by 0.3 for an early metal's d and 0.7 for a metal's p."}, "notes": ["Our DFT code projects the states on free atoms' orbitals, made orthogonal by Löwdin's method, and our own script averages over energy, so counts and shares are approximate.", "A shell's centre is the mean energy of the middle 80% of its filled states, over all its element's atoms, and its marks are the means around their 10% and 90% points. Its count includes its share of the bonds, so a formally empty shell has one too.", "Energies are from the Fermi level, and states are counted down to −12 eV, or −17 for Si 3p. A shell may have gaps between its marks, so its centre is a mean and needn't be a level. Weight in a distant band can pull a mark far out, and the centre too.", "Densities of states are of both spins, and are converged to about 5%, except beside narrow peaks and in dips. Those at the Fermi level are averaged over about 0.1 eV, so beside a steep edge they take in its tail.", "The rest of the states lies in shells that aren't named, such as most elements' outer s, or in no orbital, as between the atoms. Most metals' empty p shells aren't projected on, so their neighbours' counts and shares take in part of that weight.", "These states are calculated without spin–orbit coupling, which would split Pt 5d.", "The remaining notes are on the crystal's structure and ground state.", "r²SCAN puts the magnetic metals Cr, Fe and Co too low in energy beside many of their compounds, so one that has been made can seem unstable, most of all where that element is among its competing phases.", "r²SCAN can give a metal moments that are too large, or that the real one lacks, and can choose the wrong order."], "structure": {"cell": {"a": 6.594, "c": 2.682}, "sites": [["Co", "4g", 0.1425, 0.6425, 0], ["Pt", "2b", 0, 0, 0.5], ["Si", "4h", 0.3518, 0.8518, 0.5]], "relaxed_in": "r²SCAN", "starting_structure": "a calculated one from the Alexandria database"}, "values": {"filled_shells": {"Co 3d": {"electrons_per_atom": 8.1, "centre_eV": -2.07, "lower_mark_eV": -4.7, "upper_mark_eV": -0.7}, "Pt 5d": {"electrons_per_atom": 9.0, "centre_eV": -4.08, "lower_mark_eV": -6.5, "upper_mark_eV": -1.2}, "Si 3p": {"electrons_per_atom": 2.9, "centre_eV": -5.32, "lower_mark_eV": -9.2, "upper_mark_eV": -1.7}}, "states_at_the_fermi_level_per_eV_per_atom": 0.43, "mean_states_per_eV_per_atom_in_ranges_from_the_fermi_level": {"−1.5 to 0 eV": 1.17, "−0.3 to 0 eV": 0.5, "0 to 0.3 eV": 0.39, "0 to 1.5 eV": 0.29}, "shares_at_the_fermi_level_percent": {"Co 3d": 59, "Pt 5d": 18, "Si 3p": 14, "the rest": 9}, "states_at_the_fermi_level_per_eV_per_atom_of_its_element": {"Co 3d": 0.64, "Pt 5d": 0.38, "Si 3p": 0.15}}, "ground_state": {"method": "r²SCAN", "program": "our DFT code", "energy_above_hull_meV_per_atom": 124, "magnetic_order": "antiferromagnetic"}, "notes_on_the_results": {"notes": ["Within 1.5 eV of the Fermi level the density of states, per eV and atom and averaged over about 0.1 eV, is highest (2.05) at −1.20 eV. It stays above half of that from −1.68 to −0.73 eV, which reaches beyond those 1.5 eV. Within 1.5 eV of the Fermi level it is lowest (0.14) at +1.25 eV."]}, "run_times": {"this_property": ["Our DFT code, r²SCAN single point with density of states (20 atoms, 208 k-points, 1,176-point k-mesh for the density of states, spin-polarised): 1.8 min on 16 vCPUs (Intel Xeon)."]}}